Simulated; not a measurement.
{"formula": "LuCo2Ge2", "space_group": "I4/mmm", "property": "surface energy and work function", "of": {"face": "(1 0 1)", "terminations": ["Lu, with Co at 0.91 Å beneath it as cut", "Co, with Ge at 0.45 Å beneath it as cut"]}, "method": {"name": "r²SCAN on a slab", "program": "dft", "known_error": "In our r²SCAN tests on four faces of Fe and Ni, work functions were 0.25 to 1.0 eV too low, and Fe's mean surface energy matched measurement; other magnets' are untested."}, "notes": ["The surface stress is rough: in our test on one face of a metal, it went from 0.8 to 1.9 N/m with the mesh and the thickness.", "The moments are sizes, for each element's outermost atoms, however deep those lie. Each is within a sphere whose radius is about 0.4 of its atom's shortest bond, so a change in that bond at the face changes the value by that alone.", "The cut breaks 19.2 Lu–Co (3.17 Å), 19.2 Lu–Ge (3.02 Å), 9.6 Co–Co (2.75 Å) and 9.6 Co–Ge (2.31 Å) bonds per nm², for the two new faces together.", "The slab's two sides differ, so its energy and stress are their means, and any pair of numbers is in the order of the terminations.", "The slab is bare and stoichiometric. A learned potential (PET-OMat) chose its cut and starting positions, from which r²SCAN relaxed it, with its middle held. A reconstruction may have been missed, and no other thickness was tried."], "caution": "Some of these results are doubtful; see the notes after them.", "values": {"mean_surface_energy_J_per_m2": 1.88, "work_function_eV": [2.96, 4.79], "mean_tensile_surface_stress_averaged_over_directions_N_per_m": 0.8, "outer_atoms_move_out_from_slab_middle_A": [{"Lu": -0.26}, {"Co": -0.33}], "moment_within_spheres_of_topmost_atoms_μB": [{"Co": 0.11}, {"Co": 1.18}], "their_moment_within_spheres_in_the_crystal_μB": [{"Co": 0.72}, {"Co": 0.72}]}, "structure": {"cell": {"a": 3.892, "c": 9.997}, "sites": [["Lu", "2a", 0, 0, 0], ["Co", "4d", 0, 0.5, 0.25], ["Ge", "4e", 0, 0, 0.3745]], "relaxed_in": "r²SCAN", "starting_structure": "a calculated one from the Materials Project", "slab": {"atoms": 30, "thickness_A": 10.9, "surface_cell": {"a": 3.89, "b": 10.73, "gamma": 90.0}}}, "ground_state": {"method": "r²SCAN", "program": "dft", "energy_above_hull_meV_per_atom": 0, "magnetic_order": "antiferromagnetic"}, "notes_on_the_results": {"notes": ["The slab was started in the crystal's magnetic order, and no other was tried, but the spins of some Co atoms near a face turned over.", "Another cut of this face gives 1.8 J/m².", "The remaining notes are on the crystal's structure and ground state.", "DFT often gives a metal weak moments that the real one lacks, so this one's may not be real."]}, "run_times": {"this_property": ["The learned potential PET-OMat, first guess at the structure, which DFT may not use (10 atoms): 8 s on 4 vCPUs (Intel Xeon).", "The learned potential PET-OMat, screening and relaxations of candidate slabs, 3 runs (at most 96 atoms): from 45 s (1 face) to 3.6 min (13 faces) on 16 vCPUs (AMD EPYC), summing to 5.2 min.", "r²SCAN relaxation in a fixed cell, 5 runs (spin-polarised, cell with vacuum): from 92 s (20 atoms, 100 k-points, 4 steps) to 9.8 min (30 atoms, 40 k-points, 9 steps) on 16 vCPUs, summing to 21 min.", "r²SCAN single point, 9 runs (spin-polarised): from 29 s (10 atoms, 1,372 k-points) to 12 min (30 atoms, 84 k-points, cell with vacuum) on 16 vCPUs, summing to 28 min.", "Together these used 14 vCPU-hours.", "These runs were for 5 cuts of its faces together."]}}